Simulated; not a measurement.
{"formula": "EuAuSn", "space_group": "Imm2", "property": "electric field gradients and quadrupole couplings", "method": {"name": "r²SCAN", "program": "dft", "known_error": "These runs use the DFT code's usual PAW data, as the ground state did."}, "notes": ["The gradients are for atoms at rest. Vzz is the tensor's principal value of largest size. A coupling is the size of eQVzz/h, for the isotope's tabulated quadrupole moment Q (Stone, IAEA, INDC(NDS)-0833, 2021). A site's number counts its element's sites in the structure's order.", "Spin–orbit coupling is left out, which can move the gradients at and beside Eu, Au and Sn. In our tests it moved some heavy elements' by next to nothing, and Bi's in Bi₂Se₃ by over half.", "We haven't compared a gradient at Eu with measurement, so the known error doesn't cover it.", "The gradients are those of the magnetic state, whose order, uneven filling of the orbitals or slight distortion can give a site a gradient or an asymmetry that the structure's symmetry forbids. Where it makes a site's atoms differ, the largest is given. An NQR line leaves out the hyperfine field of that order, which would split it.", "The remaining notes are on the crystal's structure and ground state.", "r²SCAN puts Eu's filled 4f levels too high, which narrows the gap of a compound of divalent Eu or closes it, and its volume can be 5% too small.", "r²SCAN can choose the wrong magnetic order in a metal."], "caution": "Some of these results are doubtful; see the notes after them.", "values": {"sites": {"Eu1": {"Vzz_1e21_V_per_m2": -1.38, "asymmetry": 0.24, "isotope": "151Eu", "quadrupole_coupling_size_MHz": 30.0, "highest_NQR_line_MHz": 8.91}, "Eu2": {"Vzz_1e21_V_per_m2": 2.25, "asymmetry": 0.54, "isotope": "151Eu", "quadrupole_coupling_size_MHz": 49.1, "highest_NQR_line_MHz": 14.0}, "Eu3": {"Vzz_1e21_V_per_m2": 3.16, "asymmetry": 0.65, "isotope": "151Eu", "quadrupole_coupling_size_MHz": 69.0, "highest_NQR_line_MHz": 19.3}, "Eu4": {"Vzz_1e21_V_per_m2": -2.42, "asymmetry": 0.76, "isotope": "151Eu", "quadrupole_coupling_size_MHz": 52.9, "highest_NQR_line_MHz": 14.6}, "Eu5": {"Vzz_1e21_V_per_m2": -1.8, "asymmetry": 0.88, "isotope": "151Eu", "quadrupole_coupling_size_MHz": 39.3, "highest_NQR_line_MHz": 10.6}, "Eu6": {"Vzz_1e21_V_per_m2": 2.69, "asymmetry": 0.35, "isotope": "151Eu", "quadrupole_coupling_size_MHz": 58.7, "highest_NQR_line_MHz": 17.2}, "Au1": {"Vzz_1e21_V_per_m2": 39.3, "asymmetry": 0.03, "Vzz_axis": "at 87° to its shortest bond (to Sn)", "isotope": "197Au", "quadrupole_coupling_size_MHz": 520, "highest_NQR_line_MHz": 260}, "Au2": {"Vzz_1e21_V_per_m2": 15.2, "asymmetry": 0.28, "Vzz_axis": "towards a neighbouring Sn", "isotope": "197Au", "quadrupole_coupling_size_MHz": 201, "highest_NQR_line_MHz": 102}, "Au3": {"Vzz_1e21_V_per_m2": 41.6, "asymmetry": 0.08, "Vzz_axis": "at 88° to its shortest bond (to Sn)", "isotope": "197Au", "quadrupole_coupling_size_MHz": 550, "highest_NQR_line_MHz": 275}, "Au4": {"Vzz_1e21_V_per_m2": 37.8, "asymmetry": 0.01, "Vzz_axis": "at 86° to its shortest bond (to Sn)", "isotope": "197Au", "quadrupole_coupling_size_MHz": 500, "highest_NQR_line_MHz": 250}, "Au5": {"Vzz_1e21_V_per_m2": 15.9, "asymmetry": 0.23, "Vzz_axis": "towards a neighbouring Sn", "isotope": "197Au", "quadrupole_coupling_size_MHz": 211, "highest_NQR_line_MHz": 106}, "Sn1": {"Vzz_1e21_V_per_m2": 7.26, "asymmetry": 0.53}, "Sn2": {"Vzz_1e21_V_per_m2": 11.5, "asymmetry": 0.11}, "Sn3": {"Vzz_1e21_V_per_m2": 11.0, "asymmetry": 0.05}, "Sn4": {"Vzz_1e21_V_per_m2": 6.31, "asymmetry": 0.71}, "Sn5": {"Vzz_1e21_V_per_m2": 10.6, "asymmetry": 0.13}}}, "structure": {"cell": {"a": 4.807, "b": 38.324, "c": 8.234}, "sites": [["Eu", "2a", 0, 0, 0], ["Eu", "2b", 0, 0.5, 0.0838], ["Eu", "4d", 0, 0.0986, 0.0744], ["Eu", "4d", 0, 0.1999, 0.0038], ["Eu", "4d", 0, 0.3004, 0.0806], ["Eu", "4d", 0, 0.3989, 0.0092], ["Au", "4d", 0, 0.0448, 0.375], ["Au", "4d", 0, 0.1406, 0.7083], ["Au", "4d", 0, 0.2559, 0.7079], ["Au", "4d", 0, 0.3448, 0.7089], ["Au", "4d", 0, 0.4402, 0.3767], ["Sn", "4d", 0, 0.0593, 0.7043], ["Sn", "4d", 0, 0.1601, 0.3777], ["Sn", "4d", 0, 0.2397, 0.3767], ["Sn", "4d", 0, 0.3591, 0.3799], ["Sn", "4d", 0, 0.4605, 0.7066]], "relaxed_in": "r²SCAN", "starting_structure": "a measured one from the Crystallography Open Database"}, "ground_state": {"method": "r²SCAN", "program": "dft", "energy_above_hull_meV_per_atom": 0, "magnetic_order": "antiferromagnetic", "kind_of_order_is_decided_in_this_method": false}, "notes_on_the_results": {"notes": ["By Löwdin's projections in the DFT code, Au1's d orbitals hold 9.63 electrons, and dxy + dx²−y² − (dxz + dyz)/2 − dz² is −0.06, with z along the axis of Vzz; Au3's d orbitals hold 9.64 electrons, and dxy + dx²−y² − (dxz + dyz)/2 − dz² is −0.05, with z along the axis of Vzz; Au4's d orbitals hold 9.63 electrons, and dxy + dx²−y² − (dxz + dyz)/2 − dz² is −0.05, with z along the axis of Vzz. These counts move charge from anions to cations, so they compare only between sites with like neighbours, and to about 0.03 electron. A positive imbalance makes Vzz more positive, but uneven p orbitals, which aren't counted, often outweigh it.", "The gradient at Au1, Au2, Au3, Au4 and Au5 is less sure than the known error says. Those of linear gold(I) were 11 to 38% too small, and those of square-planar gold(III) up to 1.9 mm/s off, most of all where the measured one is near zero.", "At Eu1, Eu2, Eu3, Eu4, Eu5, Eu6, Sn1, Sn2, Sn3, Sn4 and Sn5, a coarser mesh of k-points may change the gradient by up to a quarter, or by 0.04 × 10²¹ V/m² where it is small.", "Where the asymmetry is near 1, Vzz's sign and axis say little.", "The remaining notes are on the crystal's structure and ground state.", "The magnetic order is undecided, since the lowest states are too close to rank with confidence.", "Spin–orbit coupling takes the ground state's density of states at the Fermi level from 0.50 to 0.91 per eV per atom. So large a change may come from a sharp peak, and is then unreliable."]}, "run_times": {"this_property": ["r²SCAN single point with electric field gradients (60 atoms, 80 k-points, spin-polarised): 13 min on 60 vCPUs (Intel Xeon).", "r²SCAN single point with electric field gradients on a coarser k-mesh as a check (60 atoms, 60 k-points, spin-polarised): 11 min on 60 vCPUs (Intel Xeon).", "r²SCAN single point (60 atoms, 60 k-points, spin-polarised): 33 min on 32 vCPUs (Intel Xeon).", "Together these used 42 vCPU-hours."]}}